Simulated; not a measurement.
{"formula": "Rb2RhCl2F4", "space_group": "I4/mmm", "property": "magnetic ground state among collinear orders", "method": {"name": "r²SCAN", "program": "dft", "known_error": "On insulators without a U in our tests, it told rightly whether a magnet has a net moment or is an antiferromagnet in 124 of 135, missed measured ordered moments by 0.4 μB on average, and gave an order to 9 of 22 that really have none. Its competing phases and elements may have used any of our builds. Put on one zero, their energies agreed within 0.13 meV per atom in nine of ten, but about one magnetic run in fifty ended in another state."}, "notes": ["The moments are spins alone, and a site's is that within a sphere whose radius is about 0.4 of its atom's shortest bond. That holds only a third to three quarters of a 4d or 5d ion's spin."], "caution": "Some of these results are doubtful; see the notes after them.", "structure": {"cell": {"a": 6.669, "c": 8.405}, "sites": [["Rb", "4d", 0, 0.5, 0.25], ["Rh", "2a", 0, 0, 0], ["Cl", "4e", 0, 0, 0.2775], ["F", "8h", 0.2026, 0.2026, 0]], "relaxed_in": "r²SCAN", "starting_structure": "a calculated one from the Alexandria database"}, "values": {"magnetic_order": "ferromagnetic", "kind_of_order_is_decided_in_this_method": false, "net_moment_μB_per_formula_unit": 1.0, "magnetisation_T": 0.062, "site_moments_μB": {"Rh": 0.61, "F": 0.06}, "list_of_orders": [{"order": "spins opposed in half of the Rh–Rh pairs at 6.32 Å and all at 6.67 Å", "energy_meV_per_magnetic_atom": -0.1}, {"order": "spins opposed in half of the Rh–Rh pairs at 6.32 Å and half at 6.67 Å", "energy_meV_per_magnetic_atom": 0.0}, {"order": "parallel spins", "energy_meV_per_magnetic_atom": 0}, {"order": "spins opposed in all of the Rh–Rh pairs at 6.32 Å and none at 6.67 Å", "energy_meV_per_magnetic_atom": 0.0}]}, "ground_state": {"method": "r²SCAN", "program": "dft", "energy_above_hull_meV_per_atom": 18}, "notes_on_the_results": {"notes": ["By their coarse meshes of k-points, the list's energies can be several meV off.", "The lowest orders that were compared lie within 1 meV per magnetic atom of each other, so in this method the crystal would order only below about 10 K, if at all, unless other pairs of spins couple more strongly.", "The magnetic order is undecided, since the lowest states are too close to rank with confidence. One of them has opposed spins and no net moment, and the values are for another.", "No state is clearly lower than this one, of those found from five collinear starts. The list's distances and energies, per Rh, are from rougher runs with fewer k-points, on the structure relaxed from parallel spins. With the full k-points, and relaxed only where that promised a gain, the best other state lies 0.1 meV per Rh lower. That is so slight that parallel spins are shown by convention. The gap depends on the order: in r²SCAN and on the same k-points, another state, with opposed spins and no net moment, has a gap that is 0.07 eV wider. The list leaves out the state without moments, which lies at +348.", "Without a U, the gap in r²SCAN of a compound with moments on an open d shell can be several times too narrow.", "The ground state leaves out spin–orbit coupling, which is strong on Rh, and can change or remove the moments, and with them the order and any gap."]}}